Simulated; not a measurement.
{"formula": "LiMg2InTe4", "space_group": "I-42m", "property": "relaxed structure and formation energy", "method": {"name": "r²SCAN+rVV10", "program": "dft"}, "notes": ["A learned potential took the relaxation's first steps, and DFT finished it. No distortion of lower symmetry was looked for, except any that an order of spins or orbitals brings, so the crystal may be unstable against one.", "The values with spin–orbit coupling rest on a further run, with no atom moved. All the others leave it out.", "The hull is built from a list of measured and predicted phases of these elements, in the same method. Most of those were relaxed by a learned potential and then loosely by DFT, which in a few left the potential's cell as it was.", "The formation energy is relative to bcc Li, hcp Mg, fcc In and trigonal Te.", "Our list of phases has no other structure of this formula, so none was compared.", "The gap in r²SCAN+rVV10 is typically 20 to 30% too narrow, by our tests.", "With spin–orbit coupling a gap in r²SCAN+rVV10 is usually too narrow, so it needn't be nearer the real one than the gap without."], "values": {"formation_energy_eV_per_atom": -0.884, "energy_above_hull_meV_per_atom": 3, "cohesive_energy_eV_per_atom": 3.12, "band_gap_eV": 2.25, "gap_is_direct": false, "least_direct_gap_eV": 2.31, "density_g_per_cm3": 4.27, "volume_Å3_per_atom": 33.09, "magnetic_order": "none", "formation_energy_with_spin_orbit_eV_per_atom": -0.877, "band_gap_with_spin_orbit_eV": 2.01, "least_direct_gap_with_spin_orbit_eV": 2.06, "dimensions_of_bonding": 3, "is_polar": false, "nearest_neighbours_Å": {"Li–Te": 2.75, "Mg–Te": 2.79, "In–Te": 2.8}, "neighbours": {"Li": "4 Te at 2.75 Å [LiTe₄ tetrahedron]", "Mg": "4 Te at 2.79 Å [MgTe₄ tetrahedron]", "In": "4 Te at 2.80 Å [InTe₄ tetrahedron]", "Te": "1 Li at 2.75 Å, 2 Mg at 2.79 Å and 1 In at 2.80 Å"}, "lowest_mixture_of_other_formulas": [{"formula": "MgTe", "space_group": "P6_3mc", "share_of_atoms": 0.5, "formation_energy_eV_per_atom": -1.029, "structure_is_from": "the Materials Project"}, {"formula": "LiInTe2", "space_group": "I-42d", "share_of_atoms": 0.5, "formation_energy_eV_per_atom": -0.746, "structure_is_from": "the Materials Project"}], "energy_above_that_mixture_meV_per_atom": 3}, "structure": {"cell": {"a": 6.455, "c": 12.707}, "sites": [["Li", "2a", 0, 0, 0], ["Mg", "4d", 0, 0.5, 0.25], ["In", "2b", 0, 0, 0.5], ["Te", "8i", 0.2469, 0.2469, 0.1244]], "relaxed_in": "r²SCAN+rVV10", "before_relaxation": {"source": "a calculated one, made by putting other elements into a structure from the Materials Project or the Crystallography Open Database and relaxing it with the learned potential PET-OMat", "space_group": "I-42m", "cell": {"a": 6.507, "c": 12.975}, "sites": [["Li", "2a", 0, 0, 0], ["Mg", "4d", 0, 0.5, 0.25], ["In", "2b", 0, 0, 0.5], ["Te", "8i", 0.2462, 0.2462, 0.1244]]}}, "notes_on_the_results": {"notes": ["Through its 4 Te, Li shares corners with 8 Mg and 4 In. Through its 4 Te, Mg shares corners with 4 Li, 4 Mg (Mg–Te–Mg 110°) and 4 In. Through its 4 Te, In shares corners with 4 Li and 8 Mg.", "No moments survive from a start with parallel spins.", "The band gap is indirect, from Γ to the zone-boundary point k = (0, 0, 1). The least direct gap lies at Γ. Here k is in the reciprocal axes of the conventional cell."], "on_the_method": {"known_error": "On compounds with a large volume per atom in our tests, it missed measured formation enthalpies by 0.06 eV per atom and volumes by 1.7% on average. Its competing phases and elements may have used any of our builds. Put on one zero, their energies agreed within 0.13 meV per atom in nine of ten, but about one magnetic run in fifty ended in another state."}}, "run_times": {"relaxation_and_ground_state": ["The learned potential PET-MAD, first guess at the structure, which DFT may not use (8 atoms): 26 s on 4 vCPUs (AMD EPYC).", "r²SCAN+rVV10 single point, 3 runs (8 atoms): from 6 s (3×3×3 k-mesh) to 14 s (32 k-points, spin-polarised) on 4 vCPUs, summing to 27 s.", "r²SCAN+rVV10 relaxation (8 atoms, 32 k-points, 5 steps): 17 s on 4 vCPUs (Intel Xeon).", "r²SCAN+rVV10 single point with band energies, 2 runs (8 atoms, 32 k-points): 10 s (bands at 13 k-points) and 13 s (bands at 39 k-points) on 4 vCPUs (Intel Xeon 6975P-C).", "r²SCAN+rVV10+SOC single point with band energies, 2 runs (8 atoms, 3×3×3 k-mesh): 13 s (with a search for the band edges over many further k-points) and 20 s (bands at 8 k-points) on 4 vCPUs.", "Together these used 8.4 vCPU-minutes."]}}